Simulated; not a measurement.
{"material": "amorphous Fe₆₀B₂₅Nb₁₅", "nominal_atomic_percent": {"B": 25.0, "Fe": 60.0, "Nb": 15.0}, "how_its_cells_were_made": "The learned potential PET-OMat-S 1.0 cooled 4 melts of about 100 atoms (starting temperature 2800 to 3200 K) at 77 to 88 K/ps, with its pressure corrected to DFT's, to 45% of their starting temperature, and then to 300 K in a few ps. VASP, in r²SCAN at one k-point, with collinear spin from a ferromagnetic start, then relaxed each glass's atoms and volume at 0 K. So fast a quench leaves more disorder than a real glass has, and the composition may really crystallise or unmix.", "cell": "Number 2 of 4. One cell's values scatter about the glass's.", "atoms_in_the_cell": {"B": 25, "Fe": 60, "Nb": 15}, "structure": {"method": "A learned potential's quench, relaxed in r²SCAN by VASP.", "cubic_cell_side_angstrom": 10.371, "positions_angstrom": {"B": [[5.16, 8.66, 2.1], [0.3, 0.83, 4.87], [8.26, 2.03, 3.69], [3.97, 2.92, 9.27], [4.25, 3.35, 4.84], [6.89, 8.86, 1.73], [2.37, 5.15, 2.1], [6.75, 1.89, 7.15], [6.92, 3.59, 6.29], [10.2, 8.07, 4.49], [9.96, 7.31, 0.64], [7.38, 6.37, 5.3], [2.54, 6.21, 0.58], [0.34, 1.44, 7.83], [3.33, 0.44, 7.63], [1.71, 6.03, 5.9], [0.76, 6.54, 4.55], [2.04, 9.62, 2.41], [0.43, 7.86, 7.95], [4.59, 6.39, 4.15], [5.1, 9.99, 5.11], [7.15, 7.41, 9.07], [4.17, 2.4, 3.27], [3.45, 1.2, 9.38], [5.37, 5.48, 1.04]], "Fe": [[5.58, 4.96, 5.19], [4.43, 6.41, 9.65], [5.47, 8.12, 7.88], [6.6, 1.84, 2.44], [3.1, 4.71, 8.61], [4.33, 9.74, 9.12], [2.9, 7.65, 8.31], [5.79, 7.79, 5.48], [4.58, 2.21, 0.96], [8.3, 0.08, 1.42], [1.56, 0.22, 6.45], [9.1, 2.77, 1.91], [3.8, 6.53, 6.26], [8.76, 0.19, 4.13], [7.86, 7.74, 7.16], [1.96, 2.63, 9.83], [8.11, 8.28, 4.85], [0.43, 9.3, 0.86], [1.03, 2.44, 6.02], [7.32, 1.97, 0.17], [3.58, 4.39, 0.59], [5.75, 7.99, 0.21], [2.44, 0.55, 0.77], [8.52, 5.01, 6.5], [7.05, 5.76, 10.31], [2.64, 5.8, 4.13], [4.1, 0.38, 2.66], [0.13, 3.6, 8.14], [9.48, 8.86, 9.3], [6.45, 9.7, 3.52], [1.13, 9.49, 4.22], [0.39, 4.75, 2.97], [8.97, 5.66, 1.61], [2.77, 4.24, 6.26], [0.29, 4.57, 5.43], [1.19, 5.82, 7.79], [2.34, 3.51, 4.1], [5.6, 4.06, 9.7], [7.51, 3.54, 8.31], [7.19, 10.12, 6.12], [9.89, 6.91, 6.26], [1.18, 7.27, 9.83], [5.61, 1.67, 8.98], [4.65, 4.38, 2.92], [2.67, 2.29, 7.68], [9.17, 6.32, 4.0], [8.09, 7.85, 0.5], [0.37, 0.64, 2.52], [4.0, 6.57, 2.04], [8.88, 3.84, 10.18], [6.81, 4.03, 1.54], [5.65, 0.02, 0.84], [1.62, 8.08, 6.12], [3.65, 9.15, 6.5], [0.87, 4.86, 0.34], [10.34, 2.58, 3.9], [5.23, 0.44, 7.01], [8.53, 1.38, 8.37], [9.01, 8.45, 2.58], [4.89, 3.25, 7.08]], "Nb": [[6.1, 1.89, 4.87], [3.67, 8.49, 3.89], [6.21, 5.69, 7.58], [7.82, 4.23, 3.98], [8.88, 2.23, 6.05], [1.55, 9.94, 8.82], [9.19, 6.09, 8.93], [3.2, 8.54, 0.72], [3.26, 1.21, 5.13], [7.11, 9.83, 9.03], [1.18, 7.24, 2.36], [9.72, 9.66, 6.65], [1.93, 2.74, 1.95], [10.16, 1.41, 10.26], [6.53, 6.79, 2.88]]}}, "density": {"method": "The volume that VASP's r²SCAN gave after the learned potential's quench.", "known_error": "Against 31 measured amorphous metals it was 3% high on average, and its root-mean-square error in a change was 9%.", "g_per_cm3": 7.46}}